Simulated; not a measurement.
{"formula": "KScGe2O6", "space_group": "C2/c", "property": "orbital make-up of the electronic states", "method": {"name": "r²SCAN, with Löwdin's projections of the states", "program": "our DFT code", "known_error": "In our tests on 61 crystals, our DFT code and VASP agreed within 0.05 eV on a centre and 1 point on a share nine times in ten, but another choice of orbitals often changes a share by 10 to 60% of itself, and typically moves a centre by 0.1 eV, or by 0.3 for an early metal's d and 0.7 for a metal's p."}, "notes": ["Our DFT code projects the states on free atoms' orbitals, made orthogonal by Löwdin's method, and our own script averages over energy, so counts and shares are approximate.", "A shell's centre is the mean energy of the middle 80% of its filled states, over all its element's atoms, and its marks are the means around their 10% and 90% points. Its count includes its share of the bonds, so a formally empty shell has one too.", "What a shell has below the lowest energy that is counted, as in the 2s bands of N, O and F, is left out, so its count can be short.", "Energies are from the valence-band top, and states are counted down to −12 eV, or −17 for K 3p and Ge 4s. A shell may have gaps between its marks, so its centre is a mean and needn't be a level. Weight in a distant band can pull a mark far out, and the centre too.", "The shares of the highest filled and the lowest empty state are means over any states that are degenerate with them. Those within 0.3 eV can differ, since a flatter band nearby can outweigh that state.", "The d shell of Sc is wide enough to take in part of the neighbours' states, so its weight in the filled states can be too high.", "The remaining notes are on the crystal's structure and ground state.", "The gap in r²SCAN is typically 20 to 30% too narrow, by our tests."], "caution": "Some of these results are doubtful; see the notes after them.", "values": {"filled_shells": {"K 3p": {"electrons_per_atom": 6.0, "centre_eV": -10.54, "lower_mark_eV": -10.6, "upper_mark_eV": -10.5}, "Sc 3d": {"electrons_per_atom": 1.2, "centre_eV": -2.37, "lower_mark_eV": -4.7, "upper_mark_eV": -0.7}, "Ge 4s": {"electrons_per_atom": 0.5, "centre_eV": -6.98, "lower_mark_eV": -9.2, "upper_mark_eV": -4.9}, "Ge 4p": {"electrons_per_atom": 1.0, "centre_eV": -3.75, "lower_mark_eV": -5.6, "upper_mark_eV": -1.8}, "O 2p": {"electrons_per_atom": 5.1, "centre_eV": -1.95, "lower_mark_eV": -5.1, "upper_mark_eV": -0.4}}, "shares_within_0.3_eV_of_the_valence_band_top_percent": {"O 2p": 96, "Sc 3d": 1, "Ge 4p": 1, "the rest": 2}, "shares_within_0.3_eV_of_the_conduction_band_bottom_percent": {"Ge 4s": 26, "O 2p": 14, "Sc 3d": 10, "Ge 4p": 2, "the rest": 49}, "shares_of_the_highest_filled_state_percent": {"O 2p": 98, "Ge 4p": 1, "the rest": 1}, "shares_of_the_lowest_empty_state_percent": {"Ge 4s": 25, "O 2p": 12, "Sc 3d": 5, "Ge 4p": 1, "the rest": 57}}, "structure": {"cell": {"a": 10.275, "b": 9.45, "c": 5.618, "beta": 104.86}, "sites": [["K", "4e", 0, 0.1889, 0.25], ["Sc", "4e", 0, 0.6013, 0.25], ["Ge", "8f", 0.2163, 0.09, 0.7959], ["O", "8f", 0.1087, 0.4309, 0.1236], ["O", "8f", 0.1464, 0.2559, 0.728], ["O", "8f", 0.1492, 0.0128, 0.0259]], "relaxed_in": "r²SCAN", "starting_structure": "a calculated one from the Open Quantum Materials Database"}, "ground_state": {"method": "r²SCAN", "program": "our DFT code", "energy_above_hull_meV_per_atom": 0, "magnetic_order": "none"}, "notes_on_the_results": {"notes": ["The highest energy at which K 3p holds most of the states is −10.44 eV, and the next band begins 2.15 eV above that.", "The rest of the states lies in shells that aren't named, such as most elements' outer s, or in no orbital, as between the atoms. At the conduction-band bottom it is so large that the named shells are a poor description. Most metals' empty p shells aren't projected on, so their neighbours' counts and shares take in part of that weight."]}, "run_times": {"this_property": ["Our DFT code, r²SCAN single point with density of states (20 atoms, 80 k-points, 640-point k-mesh for the density of states): 73 s on 16 vCPUs (Intel Xeon)."]}}